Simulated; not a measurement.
{"step": "CH2NH* → CH2N* + H*", "face": "NiAl(100)", "about": "Part of a network of reactions for the thermal atomic layer deposition of NiAl on itself. The slab was cut from the crystal at rev-vdW-DF2's lattice (a = 2.881 Å), and is 8.6 Å thick, with its lowest 57% of atoms held and Al outermost. In rev-vdW-DF2 its surface energy is 26% above that of the lowest face that was tried, (110), at chemical potentials midway between those of the film's equilibria with its two neighbouring solids. In rev-vdW-DF2's tests of this slab with Cl, CO and an adatom, a finer k-mesh than the energies' moved an energy of adsorption by up to 0.02 eV (1.4%), a wider cell (where the site was the same) by 0.007 eV (0.4%), and more held layers by 0.03 eV (1.9%), where the percentages are of those energies' mean size.", "method": "Plane-wave PAW DFT in our DFT code. rev-vdW-DF2 made the structures and vibrations, from starts that learned potentials proposed, and r²SCAN+rVV10, optB88-vdW and RPBE are single points on those structures. optB88-vdW is close kin to rev-vdW-DF2, so their agreement shows little, and RPBE has no dispersion, so it binds large fragments too weakly. A star marks what is adsorbed. Each fragment is alone in its cell on a clean face, where a film that grows is crowded and rough. Energies are electronic, with no zero-point energy unless they say so. The slab is Al48Ni36, with its lowest 48 atoms held, in a cell of 1.00 nm² by 25 Å, with a dipole correction. Its k-mesh is 2×2 shifted for structures and 3×3 shifted for energies, which are extrapolated from a Gaussian smearing of 0.2 eV. Each energy had a search for lower electronic states. rev-vdW-DF2's also tested for a magnet, and the other methods have spin only where it found one. Wavenumbers are with the slab held still, so by the reduced mass the stretch of a bond to one of its atoms is too low, by up to about half where that atom is much the lighter. Reactants and products are each at their lowest found, and apart, from runs that aren't among those timed here. Free molecules and solids were relaxed in rev-vdW-DF2 too, in cells and meshes of their own, and each method has one cutoff for them and the slab. Atoms count as bonded within 1.22 times the sum of their covalent radii plus 0.1 Å, and hollows of different stacking aren't told apart.", "search": "The learned potential PET-MAD began 18 scans and 40 guesses with the bonds half made, and refined the lowest, which it also tried at 24 other places. Another learned potential climbed from 32 copies of the lowest tops. DFT tried 2 of the lowest paths, and a lower one may exist. Moves between sites and conformers are taken to be faster than the step. One calculator jumped between all these structures, which is the likely cause of any warning on its trajectory's energy.", "known_errors": ["Against 15 barriers of small molecules on Ru, Rh, Ir and NiAl, derived from measurements (three are those of functionals that match molecular beams, one of them RPBE), the mean absolute error was 0.41 eV (46% of the mean size) in rev-vdW-DF2, 0.50 (55%) in r²SCAN+rVV10, 0.35 (39%) in optB88-vdW and 0.16 (18%) in RPBE. On average rev-vdW-DF2 put the 7 from the gas 0.56 eV (77%) too low, the 5 splittings on the surface 0.29 eV (31%) too low and the 3 recombinations 0.28 eV (22%) too high. In rev-vdW-DF2, 29 differences between them of over 0.2 eV (0.87 on average) were 58% off, and 86% had the right sign. So rev-vdW-DF2 missed our pass mark (0.2 eV and 25%, with differences under 50% off and 85% right in sign). RPBE met it. Trends between faces are barely tested. No measured case had a halogen, a precursor or a large ligand, or was on Mo or a silicide.", "A random 162 steps were searched again on PET-MAD alone, about three times as hard and from another seed. In rev-vdW-DF2 its top was over 0.1 eV lower (about 14% of a typical barrier) in 24, and that much higher in 11. Only 10 of the lower ones were converged saddles that lead to the products, and those were at most 0.5 eV lower.", "As a test of the program alone, VASP made r²SCAN+rVV10 single points on the same structures for 1099 steps of smaller fragments without spin. Its barriers differed from our DFT code's by a mean 0.004 eV (0.6% of their mean size), and by at most 0.03."], "outcome": "The top is a saddle that was converged on DFT's forces, with a negative curvature along its mode. DFT relaxations from its two sides gave the structures before and after it. Those could stop at 0.05 eV/Å, so either may be a shelf and no true minimum.", "top_above_the_reactants_eV": {"rev-vdW-DF2": 1.82, "r²SCAN+rVV10": 2.01, "optB88-vdW": 1.82, "RPBE": 1.86, "range": "0.19 eV, 10% of their mean size (0.19 eV without RPBE)"}, "top_above_the_free_molecule_eV": {"rev-vdW-DF2": -1.02, "r²SCAN+rVV10": -1.06, "optB88-vdW": -1.07, "RPBE": -0.28, "range": "0.79 eV, 92% of their mean size (0.05 eV without RPBE)", "signs": "agree"}, "reaction_energy_eV": {"rev-vdW-DF2": 0.37, "r²SCAN+rVV10": 0.47, "optB88-vdW": 0.28, "RPBE": 0.43, "range": "0.19 eV, 49% of their mean size (0.19 eV without RPBE)", "signs": "agree"}, "rates": {"about": "By transition-state theory, at kT/h over the highest in free energy of the top and the two sides, with no tunnelling, diffusion or count of equivalent paths. Where two fragments meet, a constant is per site, and is to be multiplied by both coverages. The adsorbate's atoms vibrate harmonically on a rigid slab, with imaginary modes and those under 50 cm⁻¹ raised to that, which understates the entropy of what is loosely bound.", "°C": [200, 300, 400], "forward": {"rev-vdW-DF2_zero_point_change_to_the_top_eV": -0.23, "rev-vdW-DF2_prefactor_over_the_top_at_300_°C_per_s": "1.4e+13", "log10_rate_constant_per_s": {"rev-vdW-DF2": [-3.9, -0.8, 1.3], "r²SCAN+rVV10": [-5.9, -2.5, -0.1], "optB88-vdW": [-3.9, -0.8, 1.3], "RPBE": [-4.3, -1.2, 1.0], "range": [2.0, 1.7, 1.4], "range_without_RPBE": [2.0, 1.7, 1.4]}}, "backward": {"rev-vdW-DF2_zero_point_change_to_the_top_eV": -0.06, "rev-vdW-DF2_prefactor_over_the_top_at_300_°C_per_s": "6.8e+12", "log10_rate_constant_per_s": {"rev-vdW-DF2": [-2.0, 0.7, 2.5], "r²SCAN+rVV10": [-3.0, -0.2, 1.8], "optB88-vdW": [-2.9, -0.1, 1.8], "RPBE": [-1.7, 0.8, 2.7], "range": [1.3, 1.0, 0.9], "range_without_RPBE": [1.0, 0.9, 0.7]}}, "from_the_gas": {"about": "Of an ideal gas that is trapped at every collision, and then either leaves or takes this step, on 15 sites a nm².", "collisions_per_site_and_s_at_10_Pa": [15000.0, 14000.0, 13000.0], "log10_chance_per_collision": {"rev-vdW-DF2": [0.0, 0.0, 0.0], "r²SCAN+rVV10": [0.0, 0.0, 0.0], "optB88-vdW": [0.0, 0.0, 0.0], "RPBE": [-0.3, -0.8, -1.2], "range": [0.3, 0.8, 1.2], "range_without_RPBE": [0.0, 0.0, 0.0]}}}, "in_rev-vdW-DF2": {"apart": {"CH2NH*": "C to 1 Al; N to 2 Al", "CH2N*": "C to 1 Al; N to 2 Al", "H*": "H to 1 Al"}, "along_the_path": {"before": {"eV_against_the_top_on_the_structures_mesh": -1.81, "parting_N4–H5_Å": 1.03, "bonded": "C to 1 Al; N to 2 Al"}, "top": {"eV_against_the_top_on_the_structures_mesh": 0.0, "parting_N4–H5_Å": 1.6, "bonded": "C to 1 Al; N to 2 Al"}, "after": {"eV_against_the_top_on_the_structures_mesh": -1.32, "parting_N4–H5_Å": 3.79, "bonded": "C to 1 Al; N to 2 Al; H to 1 Al"}}, "at_the_top": {"bonds_to_the_slab_Å": {"C1–Al(s)": [2.18], "N4–Al(s)": [1.88, 1.93]}, "own_bonds_Å": {"C1–H2": 1.1, "C1–H3": 1.1, "C1–N4": 1.47}, "bader_charge_e": -2.1, "bader_charges_e": {"C1": -0.27, "H2": -0.0, "H3": 0.01, "N4": -1.6, "H5": -0.23}, "work_function_eV": {"clean": 4.22, "with_it": 4.2}, "largest_move_of_a_slab_atom_Å": 0.29, "wavenumbers_cm-1": "1423i 184 225 371 407 514 600 637 853 949 1084 1125 1407 2904 2955", "structure_Å": "C1 0.00 0.00 1.90; H2 0.78 0.37 2.59; H3 -0.66 -0.68 2.46; N4 -0.77 1.08 1.26; H5 -2.28 1.56 1.45; Al(s) 0.74 -1.17 0.22; Al(s) -0.08 2.42 0.06; Al(s) -1.67 0.28 -0.17"}}, "notes": ["No barrier was sought between the gas and its adsorbed state."], "run_times": ["a search for a fragment's poses with the learned potential PET-MAD (89 atoms): 162 s on 16 vCPUs (AMD EPYC).", "a search for a step's saddles with the learned potential PET-MAD (89 atoms): 432 s on 16 vCPUs (AMD EPYC).", "rev-vdW-DF2 search for a saddle and its ends in our DFT code, with the learned potential PET-MAD choosing the steps (89 atoms): 838 s on 16 vCPUs (Intel Xeon).", "rev-vdW-DF2 relaxation of a slab in our DFT code (84 atoms): 53 s on 16 vCPUs (Intel Xeon).", "rev-vdW-DF2 single point on a slab in our DFT code, with a search for lower electronic states, 3 runs (84 to 89 atoms): 25 to 516 s each on 16 vCPUs (AMD EPYC, Intel Xeon).", "r²SCAN+rVV10 single point on a slab in our DFT code, with a search for lower electronic states, 2 runs (84 to 89 atoms): 106 to 214 s each on 16 vCPUs (AMD EPYC, Intel Xeon).", "optB88-vdW single point on a slab in our DFT code, with a search for lower electronic states, 2 runs (84 to 89 atoms): 37 to 62 s each on 16 vCPUs (AMD EPYC, Intel Xeon).", "RPBE single point on a slab in our DFT code, with a search for lower electronic states, 2 runs (84 to 89 atoms): 58 to 85 s each on 16 vCPUs (Intel Xeon).", "searches for saddles and their ends with a learned potential, and not DFT (89 atoms): 42 s on one shared H100.", "rev-vdW-DF2 force constants of an adsorbate by finite differences in our DFT code (89 atoms): 696 s on 16 vCPUs (Intel Xeon)."]}